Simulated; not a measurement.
{"material": "Zr₂Si on GaN(10-10)", "family": "contacts to nitride semiconductors", "design": {"semiconductor": "GaN", "face": "(10-10)", "contact": "Zr2Si"}, "name": "Zr₂Si on GaN(10-10)", "semiconductor": "GaN", "semiconductor_face": "(10-10)", "contact": "Zr2Si", "contact_structure": "relaxed from COD 2310931", "contact_space_group": "I4/mcm", "spin": "none, so any magnetic order is left out", "terminating_element": null, "segregated_element": null, "method": "Periodic cells of alternating semiconductor and contact, each with two interfaces and its own orientation of the contact, which takes the strain. The learned potential PET-MAD chose each cell's endings and arrangement. Our DFT code then relaxed all but the semiconductor's middle in r²SCAN (PAW, 480 eV). A barrier joins r²SCAN's Fermi level to the bulk's HSE06 band edges through the electrostatic potential in that middle, with spin–orbit coupling in the valence edge. It and the interface energy are means of the cell's two interfaces. The interface energy is against the bulk semiconductor and the strained contact, whose strain energy is the learned potential's, at the chemical potentials given, which are in the middle of any range that is left free, and against the pure element for any added atoms. That with no reservoir has each cell at the potentials that favour it least, of those that the two crystals allow. A relaxation has settled once its forces are under 0.12 eV/Å and the next step promises under 0.03 eV, or once they are under 0.35 eV/Å and two steps have gained under 0.03 eV.", "check_against_measurements": {"summary": "This method failed its comparison with measurements on such contacts. Against published electron barriers of 13 contacts on GaN and AlN, it was 1.16 eV off (root mean square), though studies of n-type and p-type layers differ by more than that among themselves. Within one study, the difference between two contacts was 1.00 eV off, which is worse than the 0.42 eV of predicting none. AlGaN₂, BN, most compounds and interface energies are unchecked. That comparison came before the search was made to favour stoichiometric faces, and a rerun of most of its cases was still worse than predicting none. The calculated gaps of GaN and AlN are 3.15 and 5.61 eV, against a measured 3.43 (Liu et al., MRS Proceedings) and 6.02 (Physical Review B 82, 075208, 2010). So these values are this method's, and aren't known to be a real contact's.", "properties": {}}, "notes": ["every interface is clean and at 0 K; the search lets the outer 3 to 4 Å of each crystal mix, which for a reactive metal can take up most or all of the contact, as that may be only 11 Å thick", "the search is short and can miss the lowest arrangement, and the barriers have no image lowering or band bending", "the k-mesh is shifted to leave out the zone's centre, so states at a band's very edge aren't sampled; a negative barrier means that the Fermi level lies in the band, and its size is rough", "VASP supplied the band edges' small steps from the k-mesh to the true extrema, and the spin–orbit shift", "in choosing the cells, any more or less N than a stoichiometric face has was priced at whichever end of the semiconductor's range of chemical potentials favours it least"], "caution": "Some of these results are doubtful; see the notes after them.", "electron_barrier_eV": 0.81, "hole_barrier_eV": 2.34, "hse06_band_gap_eV": 3.15, "interface_energy_J_per_m2": 0.25, "interface_energy_with_no_reservoir_J_per_m2": 1.03, "values_are": "means over the cells", "cells_without_a_result": 0, "barrier_standard_error_eV": 0.16, "barrier_standard_error_is": "from the 0.27 eV by which such a contact's cells usually scatter", "chemical_potentials_against_the_elements_eV": {"Ga": -0.65, "N": -0.65, "Zr": -0.63, "Si": -1.25}, "cells": [{"contact_face": "(110)", "contact_strains_percent": [3.9, -3.6], "area_angstrom2": 49.7, "formula": "Ga52N54Si8Zr25", "electron_barrier_eV": 0.55, "hole_barrier_eV": 2.6, "interface_energy_J_per_m2": 0.0, "k_mesh": [6, 4, 1], "largest_force_eV_per_angstrom": 0.214, "relaxation_settled": true, "thickest_mixed_layer_angstrom": 1.9, "contact_atoms": 33, "contact_atoms_over_3.6_angstrom_from_the_semiconductors": 14, "structure_from_the_learned_potential": {"lattice_angstrom": [[0.0, 5.194, 0.0], [-9.565, 0.0, 0.0], [-2.261, 0.461, 38.017]], "species": ["Zr", "Zr", "Zr", "Zr", "Zr", "Zr", "Ga", "N", "N", "N", "Ga", "Ga", "Zr", "Zr", "Zr", "N", "N", "N", "Ga", "Ga", "Ga", "N", "N", "N", "Ga", "Ga", "Ga", "N", "Ga", "N", "N", "Ga", "Ga", "N", "N", "N", "Ga", "Ga", "Ga", "Ga", "N", "Ga", "N", "Ga", "N", "Ga", "N", "Ga", "N", "Ga", "N", "Ga", "N", "Ga", "N", "Ga", "N", "Ga", "N", "Ga", "N", "Ga", "N", "Ga", "N", "Ga", "N", "Ga", "N", "Ga", "N", "Ga", "N", "Ga", "N", "Ga", "N", "Ga", "N", "Ga", "N", "Ga", "N", "Ga", "N", "Ga", "N", "Ga", "Ga", "Ga", "N", "N", "N", "N", "Ga", "N", "Ga", "N", "Ga", "Ga", "Ga", "N", "N", "Ga", "N", "N", "N", "N", "Ga", "Ga", "Ga", "Zr", "Zr", "N", "Ga", "N", "N", "Zr", "Zr", "Zr", "Zr", "Zr", "Zr", "Si", "Si", "Si", "Si", "Zr", "Zr", "Zr", "Zr", "Zr", "Zr", "Zr", "Zr", "Si", "Si", "Si", "Si"], "cartesian_positions_angstrom": [[-4.807, 2.103, -16.276], [-9.58, 4.651, -15.24], [-1.756, 2.153, -14.813], [-7.858, 2.106, -14.81], [-3.27, 4.659, -14.699], [-6.322, 4.709, -14.67], [-4.724, 1.616, -13.549], [-7.993, 3.832, -13.42], [-1.573, 3.884, -13.428], [-4.795, 4.239, -13.152], [-1.573, 0.61, -12.579], [-8.024, 0.575, -12.578], [-0.011, 3.072, -12.188], [-6.348, 3.235, -12.008], [-3.218, 3.313, -11.988], [-1.598, 3.204, -10.245], [-7.968, 3.194, -10.25], [-4.787, 3.268, -10.202], [-1.589, 5.204, -10.146], [-7.976, 5.192, -10.152], [-4.781, 5.249, -10.076], [0.001, 0.608, -9.198], [-6.385, 0.636, -9.184], [-3.182, 0.643, -9.176], [-9.565, 2.559, -9.201], [-6.396, 2.576, -9.158], [-3.172, 2.579, -9.159], [0.0, 3.221, -7.394], [0.0, 5.175, -7.344], [-6.38, 3.231, -7.369], [-3.187, 3.233, -7.369], [-6.379, 5.182, -7.32], [-3.187, 5.183, -7.317], [-7.975, 0.632, -6.443], [-1.59, 0.632, -6.442], [-4.784, 0.636, -6.437], [-7.98, 2.585, -6.431], [-1.586, 2.586, -6.432], [-4.783, 2.588, -6.425], [-4.782, -0.0, -4.577], [-4.783, 3.239, -4.612], [-1.593, -0.001, -4.581], [-1.594, 3.238, -4.616], [-7.972, -0.001, -4.582], [-7.972, 3.237, -4.615], [-6.377, 2.599, -3.682], [-6.377, 0.642, -3.682], [-3.188, 2.599, -3.682], [-3.188, 0.642, -3.682], [0.0, 2.599, -3.682], [0.0, 0.642, -3.682], [-3.188, 0.002, -1.841], [-3.188, 3.239, -1.841], [0.0, 0.002, -1.841], [0.0, 3.239, -1.841], [-6.377, 0.002, -1.841], [-6.377, 3.239, -1.841], [-4.783, 2.599, -0.92], [-4.783, 0.642, -0.92], [-1.594, 2.599, -0.92], [-1.594, 0.642, -0.92], [-7.971, 2.599, -0.92], [-7.971, 0.642, -0.92], [-1.594, 0.002, 0.92], [-1.594, 3.239, 0.92], [-7.971, 0.002, 0.92], [-7.971, 3.239, 0.92], [-4.783, 0.002, 0.92], [-4.783, 3.239, 0.92], [-3.188, 2.599, 1.841], [-3.188, 0.642, 1.841], [0.0, 2.599, 1.841], [0.0, 0.642, 1.841], [-6.377, 2.599, 1.841], [-6.377, 0.642, 1.841], [0.0, 0.002, 3.682], [0.0, 3.239, 3.682], [-6.377, 0.002, 3.682], [-6.377, 3.239, 3.682], [-3.188, 0.002, 3.682], [-3.188, 3.239, 3.682], [-1.589, 2.601, 4.61], [-1.589, 0.639, 4.63], [-7.979, 2.6, 4.59], [-7.98, 0.645, 4.597], [-4.778, 2.599, 4.574], [-4.779, 0.65, 4.575], [-4.76, 5.188, 6.371], [-8.012, 5.189, 6.408], [-1.57, 5.196, 6.462], [-4.769, 3.24, 6.426], [-8.002, 3.236, 6.456], [-1.577, 3.236, 6.494], [-6.376, 0.651, 7.231], [-6.378, 2.592, 7.292], [-3.196, 0.646, 7.34], [-3.194, 2.602, 7.36], [-9.55, 0.627, 7.446], [0.005, 2.592, 7.435], [-6.372, 5.146, 8.959], [-3.225, 5.201, 9.133], [-6.373, 3.235, 9.121], [-3.206, 3.242, 9.248], [-9.518, 5.202, 9.306], [0.001, 3.228, 9.375], [-4.837, 0.614, 10.064], [-7.834, 0.644, 10.135], [-1.633, 0.625, 10.121], [-4.814, 2.676, 10.178], [-7.905, 2.666, 10.218], [-1.65, 2.564, 10.224], [-6.287, 0.694, 11.572], [-2.23, 5.089, 12.044], [-2.073, 2.99, 12.149], [-7.002, 3.196, 12.644], [-3.847, 0.399, 13.226], [-0.867, 0.396, 13.454], [-3.892, 2.502, 13.653], [-0.761, 2.596, 13.825], [-8.513, 5.184, 14.096], [-5.467, 4.943, 14.377], [-2.264, 5.247, 15.231], [-7.052, 2.43, 15.412], [-9.453, 3.835, 16.278], [-4.579, 1.365, 16.324], [-7.16, 5.065, 16.459], [-2.288, 2.622, 16.158], [-9.5, 1.258, 17.165], [-4.625, 3.908, 17.182], [-7.904, 3.751, 18.694], [-3.015, 1.262, 18.631], [-1.517, 3.922, 18.634], [-6.232, 1.325, 18.655], [-9.504, 1.286, 20.181], [-4.623, 3.854, 20.189], [-2.278, 2.568, 21.092], [-7.071, 5.157, 20.962], [-9.481, 3.915, 21.01], [-4.639, 1.226, 21.007]]}, "structure_relaxed_in_r2scan": {"lattice_angstrom": [[0.0, 5.194, 0.0], [-9.565, 0.0, 0.0], [-2.407, 0.505, 37.971]], "species": ["Zr", "Zr", "Zr", "Zr", "Zr", "Zr", "Ga", "N", "N", "N", "Ga", "Ga", "Zr", "Zr", "Zr", "N", "N", "N", "Ga", "Ga", "Ga", "N", "N", "N", "Ga", "Ga", "Ga", "N", "Ga", "N", "N", "Ga", "Ga", "N", "N", "N", "Ga", "Ga", "Ga", "Ga", "N", "Ga", "N", "Ga", "N", "Ga", "N", "Ga", "N", "Ga", "N", "Ga", "N", "Ga", "N", "Ga", "N", "Ga", "N", "Ga", "N", "Ga", "N", "Ga", "N", "Ga", "N", "Ga", "N", "Ga", "N", "Ga", "N", "Ga", "N", "Ga", "N", "Ga", "N", "Ga", "N", "Ga", "N", "Ga", "N", "Ga", "N", "Ga", "Ga", "Ga", "N", "N", "N", "N", "Ga", "N", "Ga", "N", "Ga", "Ga", "Ga", "N", "N", "Ga", "N", "N", "N", "N", "Ga", "Ga", "Ga", "Zr", "Zr", "N", "Ga", "N", "N", "Zr", "Zr", "Zr", "Zr", "Zr", "Zr", "Si", "Si", "Si", "Si", "Zr", "Zr", "Zr", "Zr", "Zr", "Zr", "Zr", "Zr", "Si", "Si", "Si", "Si"], "cartesian_positions_angstrom": [[-4.809, 2.16, -16.333], [-9.596, 4.694, -15.204], [-1.769, 2.219, -14.816], [-7.879, 2.188, -14.814], [-3.279, 4.729, -14.72], [-6.33, 4.787, -14.703], [-4.746, 1.729, -13.59], [-7.988, 3.943, -13.442], [-1.606, 3.966, -13.447], [-4.81, 4.32, -13.219], [-1.487, 0.674, -12.567], [-8.111, 0.645, -12.553], [-0.026, 3.244, -12.201], [-6.329, 3.351, -12.019], [-3.254, 3.372, -12.008], [-1.6, 3.21, -10.235], [-7.967, 3.205, -10.236], [-4.787, 3.256, -10.171], [-1.601, 5.223, -10.166], [-7.96, 5.219, -10.164], [-4.787, 5.292, -10.18], [0.001, 0.626, -9.186], [-6.378, 0.65, -9.155], [-3.187, 0.649, -9.16], [-9.564, 2.573, -9.224], [-6.388, 2.587, -9.175], [-3.182, 2.585, -9.177], [-0.0, 3.23, -7.386], [-0.0, 5.187, -7.362], [-6.38, 3.241, -7.354], [-3.186, 3.24, -7.356], [-6.374, 5.195, -7.339], [-3.191, 5.194, -7.342], [-7.977, 0.637, -6.43], [-1.59, 0.637, -6.432], [-4.782, 0.641, -6.42], [-7.978, 2.59, -6.443], [-1.588, 2.59, -6.444], [-4.783, 2.593, -6.436], [-4.782, 0.0, -4.591], [-4.783, 3.239, -4.6], [-1.593, 0.0, -4.597], [-1.593, 3.237, -4.605], [-7.973, 0.0, -4.597], [-7.973, 3.237, -4.604], [-6.377, 2.599, -3.682], [-6.377, 0.642, -3.682], [-3.188, 2.599, -3.682], [-3.188, 0.642, -3.682], [0.0, 2.599, -3.682], [0.0, 0.642, -3.682], [-3.188, 0.002, -1.841], [-3.188, 3.239, -1.841], [0.0, 0.002, -1.841], [0.0, 3.239, -1.841], [-6.377, 0.002, -1.841], [-6.377, 3.239, -1.841], [-4.783, 2.599, -0.92], [-4.783, 0.642, -0.92], [-1.594, 2.599, -0.92], [-1.594, 0.642, -0.92], [-7.971, 2.599, -0.92], [-7.971, 0.642, -0.92], [-1.594, 0.002, 0.92], [-1.594, 3.239, 0.92], [-7.971, 0.002, 0.92], [-7.971, 3.239, 0.92], [-4.783, 0.002, 0.92], [-4.783, 3.239, 0.92], [-3.188, 2.599, 1.841], [-3.188, 0.642, 1.841], [0.0, 2.599, 1.841], [0.0, 0.642, 1.841], [-6.377, 2.599, 1.841], [-6.377, 0.642, 1.841], [0.0, 0.002, 3.682], [0.0, 3.239, 3.682], [-6.377, 0.002, 3.682], [-6.377, 3.239, 3.682], [-3.188, 0.002, 3.682], [-3.188, 3.239, 3.682], [-1.585, 2.598, 4.62], [-1.585, 0.638, 4.613], [-7.978, 2.596, 4.61], [-7.977, 0.639, 4.593], [-4.779, 2.594, 4.586], [-4.778, 0.645, 4.566], [-4.754, 5.178, 6.38], [-7.991, 5.181, 6.425], [-1.545, 5.19, 6.461], [-4.76, 3.23, 6.418], [-7.98, 3.225, 6.458], [-1.555, 3.23, 6.476], [-6.359, 0.632, 7.239], [-6.356, 2.572, 7.332], [-3.173, 0.641, 7.296], [-3.177, 2.592, 7.357], [-9.532, 0.623, 7.436], [0.024, 2.586, 7.454], [-6.35, 5.115, 8.996], [-3.183, 5.192, 9.1], [-6.341, 3.205, 9.142], [-3.163, 3.238, 9.19], [-9.48, 5.197, 9.332], [0.028, 3.222, 9.354], [-4.782, 0.564, 10.011], [-7.797, 0.615, 10.138], [-1.604, 0.631, 10.095], [-4.728, 2.707, 10.248], [-7.887, 2.635, 10.244], [-1.63, 2.574, 10.207], [-6.145, 0.813, 11.576], [-2.334, 5.144, 12.013], [-2.147, 3.033, 12.092], [-7.298, 3.114, 12.777], [-4.064, 0.382, 13.086], [-1.018, 0.335, 13.482], [-4.004, 2.606, 13.518], [-0.897, 2.716, 13.85], [-8.62, 5.344, 13.999], [-5.655, 5.05, 14.356], [-2.438, 5.325, 15.213], [-7.207, 2.577, 15.462], [-9.595, 3.976, 16.257], [-4.724, 1.472, 16.263], [-7.34, 5.19, 16.422], [-2.459, 2.707, 16.12], [-9.664, 1.388, 17.145], [-4.79, 4.008, 17.136], [-8.046, 3.854, 18.642], [-3.176, 1.356, 18.574], [-1.688, 4.029, 18.569], [-6.396, 1.444, 18.618], [-9.644, 1.409, 20.142], [-4.808, 3.934, 20.118], [-2.44, 2.67, 21.024], [-7.228, 5.262, 20.905], [-9.616, 4.023, 20.939], [-4.792, 1.324, 20.938]]}}, {"contact_face": "(110)", "contact_strains_percent": [2.0, -1.9], "area_angstrom2": 49.7, "formula": "Ga46N47Si12Zr27", "electron_barrier_eV": 0.95, "hole_barrier_eV": 2.2, "interface_energy_J_per_m2": 0.35, "k_mesh": [6, 4, 1], "largest_force_eV_per_angstrom": 0.152, "relaxation_settled": true, "thickest_mixed_layer_angstrom": 1.9, "contact_atoms": 39, "contact_atoms_over_3.6_angstrom_from_the_semiconductors": 19, "structure_from_the_learned_potential": {"lattice_angstrom": [[0.0, 5.194, 0.0], [-9.565, 0.0, 0.0], [3.197, 2.508, 37.08]], "species": ["Zr", "Zr", "Si", "Si", "Si", "Si", "Zr", "Zr", "Ga", "Ga", "Zr", "Zr", "N", "N", "Ga", "N", "Zr", "Ga", "Ga", "N", "N", "N", "Ga", "Ga", "Ga", "N", "N", "N", "Ga", "N", "Ga", "N", "Ga", "Ga", "N", "N", "N", "N", "Ga", "Ga", "Ga", "Ga", "N", "Ga", "N", "Ga", "N", "Ga", "N", "Ga", "N", "Ga", "N", "Ga", "N", "Ga", "N", "Ga", "N", "Ga", "N", "Ga", "N", "Ga", "N", "Ga", "N", "Ga", "N", "Ga", "N", "Ga", "N", "Ga", "N", "Ga", "N", "Ga", "N", "Ga", "N", "Ga", "N", "Ga", "N", "Ga", "N", "Ga", "N", "Ga", "Ga", "N", "N", "Ga", "N", "N", "Ga", "Ga", "Ga", "N", "N", "Ga", "N", "N", "Zr", "Zr", "Zr", "Zr", "Zr", "Zr", "Si", "Si", "Si", "Si", "Zr", "Zr", "Zr", "Zr", "Zr", "Zr", "Zr", "Zr", "Si", "Si", "Si", "Si", "Zr", "Zr", "Zr", "Zr", "Zr", "Zr"], "cartesian_positions_angstrom": [[-4.787, 0.385, -16.308], [-0.006, 2.943, -16.258], [-7.188, 4.33, -15.559], [-2.388, 4.325, -15.56], [-7.185, 1.614, -15.543], [-2.392, 1.612, -15.541], [-4.79, 2.996, -14.712], [-9.568, 0.134, -13.94], [-1.873, 3.02, -13.56], [-7.689, 3.026, -13.559], [-6.406, 0.408, -13.092], [-3.164, 0.396, -13.09], [-8.178, 0.635, -12.059], [-1.394, 0.641, -12.058], [-4.78, 2.806, -11.972], [-4.784, 0.781, -11.826], [-0.001, 2.273, -11.636], [-8.004, 5.109, -10.178], [-1.564, 5.11, -10.179], [-8.095, 3.174, -10.117], [-1.473, 3.174, -10.117], [-4.783, 3.251, -10.102], [-4.784, 5.204, -10.048], [-6.449, 2.568, -9.259], [-3.117, 2.568, -9.258], [-9.567, 0.647, -9.231], [-6.429, 0.605, -9.235], [-3.139, 0.605, -9.234], [-9.566, 2.609, -8.957], [-6.386, 3.216, -7.401], [-6.392, 5.176, -7.371], [-3.179, 3.216, -7.401], [-3.174, 5.176, -7.371], [-9.566, 5.211, -7.332], [-9.566, 3.261, -7.214], [-4.783, 0.623, -6.474], [-7.965, 0.642, -6.437], [-1.601, 0.642, -6.436], [-4.782, 2.586, -6.474], [-1.633, 2.594, -6.394], [-7.932, 2.594, -6.394], [-4.782, -0.002, -4.608], [-4.783, 3.231, -4.629], [-1.595, 0.002, -4.585], [-1.602, 3.244, -4.582], [-7.969, 0.002, -4.585], [-7.964, 3.244, -4.582], [-6.377, 2.599, -3.682], [-6.377, 0.642, -3.682], [-3.188, 2.599, -3.682], [-3.188, 0.642, -3.682], [0.0, 2.599, -3.682], [0.0, 0.642, -3.682], [-3.188, 0.002, -1.841], [-3.188, 3.239, -1.841], [0.0, 0.002, -1.841], [0.0, 3.239, -1.841], [-6.377, 0.002, -1.841], [-6.377, 3.239, -1.841], [-4.783, 2.599, -0.92], [-4.783, 0.642, -0.92], [-1.594, 2.599, -0.92], [-1.594, 0.642, -0.92], [-7.971, 2.599, -0.92], [-7.971, 0.642, -0.92], [-1.594, 0.002, 0.92], [-1.594, 3.239, 0.92], [-7.971, 0.002, 0.92], [-7.971, 3.239, 0.92], [-4.783, 0.002, 0.92], [-4.783, 3.239, 0.92], [-3.188, 2.599, 1.841], [-3.188, 0.642, 1.841], [0.0, 2.599, 1.841], [0.0, 0.642, 1.841], [-6.377, 2.599, 1.841], [-6.377, 0.642, 1.841], [0.0, 0.002, 3.682], [0.0, 3.239, 3.682], [-6.377, 0.002, 3.682], [-6.377, 3.239, 3.682], [-3.188, 0.002, 3.682], [-3.188, 3.239, 3.682], [-1.594, 2.599, 4.584], [-1.595, 0.638, 4.643], [-7.974, 2.598, 4.588], [-7.988, 0.647, 4.582], [-4.779, 2.598, 4.587], [-4.766, 0.647, 4.581], [-8.011, 5.203, 6.402], [-4.741, 5.203, 6.402], [-1.594, 3.252, 6.435], [-4.747, 3.257, 6.437], [-1.594, 5.211, 6.49], [-8.005, 3.256, 6.44], [-6.377, 0.689, 7.117], [-0.03, 2.625, 7.356], [-3.158, 2.624, 7.355], [-6.375, 2.66, 7.377], [0.004, 0.658, 7.446], [-3.192, 0.658, 7.446], [-6.375, 0.243, 8.965], [-0.082, 3.246, 9.223], [-3.102, 3.247, 9.222], [-9.525, 0.231, 9.576], [-3.225, 0.233, 9.578], [-4.971, 2.898, 10.012], [-7.776, 2.897, 10.015], [-1.591, 2.903, 10.848], [-6.373, 0.265, 11.516], [-3.944, 1.562, 12.163], [-8.8, 1.561, 12.165], [-3.961, 4.183, 12.208], [-8.783, 4.183, 12.21], [-1.59, 0.253, 12.874], [-6.372, 2.864, 13.093], [-0.11, 2.865, 14.525], [-4.846, 0.277, 14.53], [-7.902, 0.278, 14.532], [-3.071, 2.864, 14.524], [-6.372, 2.872, 16.046], [-1.589, 0.274, 16.0], [-8.771, 4.17, 16.877], [-3.973, 1.571, 16.879], [-8.771, 1.572, 16.88], [-3.973, 4.17, 16.877], [-1.589, 2.872, 17.734], [-6.372, 0.272, 17.759], [-0.078, 0.275, 19.234], [-4.891, 2.87, 19.216], [-7.858, 2.87, 19.219], [-3.106, 0.276, 19.234]]}, "structure_relaxed_in_r2scan": {"lattice_angstrom": [[0.0, 5.194, 0.0], [-9.565, 0.0, 0.0], [3.189, 2.633, 37.017]], "species": ["Zr", "Zr", "Si", "Si", "Si", "Si", "Zr", "Zr", "Ga", "Ga", "Zr", "Zr", "N", "N", "Ga", "N", "Zr", "Ga", "Ga", "N", "N", "N", "Ga", "Ga", "Ga", "N", "N", "N", "Ga", "N", "Ga", "N", "Ga", "Ga", "N", "N", "N", "N", "Ga", "Ga", "Ga", "Ga", "N", "Ga", "N", "Ga", "N", "Ga", "N", "Ga", "N", "Ga", "N", "Ga", "N", "Ga", "N", "Ga", "N", "Ga", "N", "Ga", "N", "Ga", "N", "Ga", "N", "Ga", "N", "Ga", "N", "Ga", "N", "Ga", "N", "Ga", "N", "Ga", "N", "Ga", "N", "Ga", "N", "Ga", "N", "Ga", "N", "Ga", "N", "Ga", "Ga", "N", "N", "Ga", "N", "N", "Ga", "Ga", "Ga", "N", "N", "Ga", "N", "N", "Zr", "Zr", "Zr", "Zr", "Zr", "Zr", "Si", "Si", "Si", "Si", "Zr", "Zr", "Zr", "Zr", "Zr", "Zr", "Zr", "Zr", "Si", "Si", "Si", "Si", "Zr", "Zr", "Zr", "Zr", "Zr", "Zr"], "cartesian_positions_angstrom": [[-4.784, 0.377, -16.29], [-0.001, 2.939, -16.23], [-7.173, 4.322, -15.549], [-2.395, 4.322, -15.549], [-7.164, 1.621, -15.538], [-2.404, 1.62, -15.537], [-4.784, 3.001, -14.709], [-9.566, 0.149, -13.934], [-1.815, 3.028, -13.574], [-7.748, 3.029, -13.572], [-6.428, 0.41, -13.085], [-3.138, 0.405, -13.084], [-8.159, 0.618, -12.013], [-1.407, 0.619, -12.013], [-4.782, 2.791, -11.995], [-4.783, 0.753, -11.831], [0.0, 2.244, -11.664], [-7.999, 5.118, -10.166], [-1.566, 5.119, -10.166], [-8.092, 3.186, -10.104], [-1.474, 3.186, -10.104], [-4.783, 3.254, -10.122], [-4.783, 5.207, -10.048], [-6.447, 2.58, -9.27], [-3.119, 2.58, -9.27], [-9.565, 0.66, -9.207], [-6.418, 0.621, -9.22], [-3.147, 0.621, -9.22], [-9.566, 2.627, -8.971], [-6.384, 3.229, -7.396], [-6.39, 5.186, -7.375], [-3.182, 3.229, -7.396], [-3.175, 5.186, -7.375], [-9.565, 5.219, -7.339], [-9.565, 3.272, -7.211], [-4.783, 0.634, -6.467], [-7.966, 0.651, -6.433], [-1.6, 0.651, -6.433], [-4.783, 2.596, -6.479], [-1.632, 2.603, -6.403], [-7.934, 2.603, -6.403], [-4.783, 0.0, -4.615], [-4.783, 3.233, -4.622], [-1.596, 0.003, -4.594], [-1.602, 3.244, -4.578], [-7.969, 0.003, -4.594], [-7.963, 3.244, -4.578], [-6.377, 2.599, -3.682], [-6.377, 0.642, -3.682], [-3.188, 2.599, -3.682], [-3.188, 0.642, -3.682], [0.0, 2.599, -3.682], [0.0, 0.642, -3.682], [-3.188, 0.002, -1.841], [-3.188, 3.239, -1.841], [0.0, 0.002, -1.841], [0.0, 3.239, -1.841], [-6.377, 0.002, -1.841], [-6.377, 3.239, -1.841], [-4.783, 2.599, -0.92], [-4.783, 0.642, -0.92], [-1.594, 2.599, -0.92], [-1.594, 0.642, -0.92], [-7.971, 2.599, -0.92], [-7.971, 0.642, -0.92], [-1.594, 0.002, 0.92], [-1.594, 3.239, 0.92], [-7.971, 0.002, 0.92], [-7.971, 3.239, 0.92], [-4.783, 0.002, 0.92], [-4.783, 3.239, 0.92], [-3.188, 2.599, 1.841], [-3.188, 0.642, 1.841], [0.0, 2.599, 1.841], [0.0, 0.642, 1.841], [-6.377, 2.599, 1.841], [-6.377, 0.642, 1.841], [0.0, 0.002, 3.682], [0.0, 3.239, 3.682], [-6.377, 0.002, 3.682], [-6.377, 3.239, 3.682], [-3.188, 0.002, 3.682], [-3.188, 3.239, 3.682], [-1.594, 2.597, 4.594], [-1.594, 0.639, 4.632], [-7.972, 2.597, 4.6], [-7.99, 0.647, 4.576], [-4.781, 2.597, 4.6], [-4.764, 0.647, 4.575], [-8.008, 5.203, 6.412], [-4.746, 5.203, 6.412], [-1.594, 3.248, 6.435], [-4.752, 3.254, 6.437], [-1.594, 5.197, 6.487], [-8.002, 3.254, 6.437], [-6.377, 0.698, 7.123], [-0.027, 2.617, 7.362], [-3.162, 2.617, 7.362], [-6.377, 2.664, 7.393], [-0.007, 0.645, 7.446], [-3.182, 0.645, 7.446], [-6.377, 0.313, 8.984], [-0.089, 3.148, 9.241], [-3.101, 3.149, 9.241], [-9.583, 0.34, 9.589], [-3.172, 0.339, 9.59], [-4.976, 2.981, 10.005], [-7.778, 2.981, 10.004], [-1.594, 2.988, 10.846], [-6.377, 0.376, 11.518], [-3.957, 1.656, 12.17], [-8.798, 1.657, 12.171], [-3.965, 4.297, 12.186], [-8.789, 4.297, 12.186], [-1.595, 0.373, 12.901], [-6.377, 2.977, 13.086], [-0.113, 2.98, 14.508], [-4.847, 0.387, 14.51], [-7.908, 0.388, 14.51], [-3.076, 2.98, 14.508], [-6.377, 2.985, 16.017], [-1.594, 0.389, 15.98], [-8.774, 4.291, 16.85], [-3.981, 1.685, 16.849], [-8.774, 1.685, 16.849], [-3.98, 4.291, 16.849], [-1.595, 2.99, 17.713], [-6.377, 0.386, 17.717], [-0.077, 0.396, 19.193], [-4.898, 2.989, 19.17], [-7.857, 2.989, 19.17], [-3.113, 0.396, 19.193]]}}, {"contact_face": "(112)", "contact_strains_percent": [2.0, -3.5], "area_angstrom2": 49.7, "formula": "Ga48N48Si8Zr24", "electron_barrier_eV": 0.94, "hole_barrier_eV": 2.22, "interface_energy_J_per_m2": 0.4, "rough_electron_barriers_at_the_semiconductors_upper_and_lower_faces_from_the_field_in_its_middle_eV": [0.8, 1.07], "k_mesh": [6, 4, 1], "largest_force_eV_per_angstrom": 0.084, "relaxation_settled": true, "thickest_mixed_layer_angstrom": 1.6, "contact_atoms": 32, "contact_atoms_over_3.6_angstrom_from_the_semiconductors": 14, "structure_from_the_learned_potential": {"lattice_angstrom": [[0.0, 5.194, 0.0], [-9.565, 0.0, 0.0], [0.048, 0.135, 35.209]], "species": ["Zr", "Zr", "Zr", "Si", "Si", "Zr", "Zr", "Ga", "Ga", "Zr", "Zr", "N", "N", "Ga", "N", "Zr", "Ga", "Ga", "N", "N", "N", "Ga", "Ga", "Ga", "N", "N", "N", "Ga", "N", "N", "Ga", "Ga", "Ga", "N", "N", "Ga", "N", "N", "Ga", "Ga", "Ga", "N", "Ga", "N", "Ga", "N", "Ga", "N", "Ga", "N", "Ga", "N", "Ga", "N", "Ga", "N", "Ga", "N", "Ga", "N", "Ga", "N", "Ga", "N", "Ga", "N", "Ga", "N", "Ga", "N", "Ga", "N", "Ga", "N", "Ga", "N", "Ga", "N", "Ga", "N", "Ga", "N", "Ga", "N", "Ga", "N", "Ga", "N", "Ga", "Ga", "Ga", "N", "N", "N", "N", "N", "N", "Ga", "Ga", "Ga", "Zr", "Ga", "N", "Ga", "N", "N", "Zr", "Zr", "Ga", "Zr", "Zr", "Zr", "Si", "Si", "Zr", "Zr", "Zr", "Si", "Zr", "Si", "Zr", "Zr", "Zr", "Si", "Zr", "Si", "Zr", "Zr"], "cartesian_positions_angstrom": [[-7.972, 0.823, -16.262], [-1.729, 2.07, -15.636], [-4.668, 2.065, -15.648], [-0.817, 4.686, -15.498], [-5.569, 4.68, -15.507], [-7.975, 3.333, -14.835], [-3.191, 4.918, -13.591], [-5.502, 3.275, -13.351], [-0.874, 3.279, -13.345], [-0.057, 0.714, -13.06], [-6.322, 0.71, -13.06], [-1.824, 0.62, -11.994], [-4.555, 0.621, -11.995], [-7.972, 2.914, -11.971], [-7.972, 0.855, -11.811], [-3.189, 2.282, -11.732], [-1.636, 5.113, -10.149], [-4.743, 5.113, -10.15], [-1.721, 3.172, -10.147], [-4.66, 3.173, -10.147], [-7.973, 3.299, -10.095], [-7.972, 5.247, -10.039], [-0.078, 2.586, -9.271], [-6.302, 2.586, -9.271], [-0.054, 0.623, -9.222], [-6.325, 0.623, -9.222], [-3.19, 0.634, -9.189], [-3.19, 2.596, -8.992], [-6.365, 3.224, -7.405], [-0.013, 3.224, -7.405], [-6.362, 5.183, -7.368], [-0.015, 5.183, -7.367], [-3.189, 5.201, -7.321], [-3.189, 3.252, -7.235], [-7.972, 0.629, -6.47], [-7.971, 2.593, -6.481], [-4.79, 0.641, -6.429], [-1.588, 0.641, -6.429], [-4.816, 2.594, -6.402], [-1.561, 2.594, -6.403], [-4.784, 0.0, -4.586], [-4.79, 3.241, -4.585], [-1.592, 0.0, -4.586], [-1.588, 3.241, -4.585], [-7.971, -0.001, -4.611], [-7.972, 3.231, -4.629], [-6.377, 2.599, -3.682], [-6.377, 0.642, -3.682], [-3.188, 2.599, -3.682], [-3.188, 0.642, -3.682], [0.0, 2.599, -3.682], [0.0, 0.642, -3.682], [-3.188, 0.002, -1.841], [-3.188, 3.239, -1.841], [0.0, 0.002, -1.841], [0.0, 3.239, -1.841], [-6.377, 0.002, -1.841], [-6.377, 3.239, -1.841], [-4.783, 2.599, -0.92], [-4.783, 0.642, -0.92], [-1.594, 2.599, -0.92], [-1.594, 0.642, -0.92], [-7.971, 2.599, -0.92], [-7.971, 0.642, -0.92], [-1.594, 0.002, 0.92], [-1.594, 3.239, 0.92], [-7.971, 0.002, 0.92], [-7.971, 3.239, 0.92], [-4.783, 0.002, 0.92], [-4.783, 3.239, 0.92], [-3.188, 2.599, 1.841], [-3.188, 0.642, 1.841], [0.0, 2.599, 1.841], [0.0, 0.642, 1.841], [-6.377, 2.599, 1.841], [-6.377, 0.642, 1.841], [0.0, 0.002, 3.682], [0.0, 3.239, 3.682], [-6.377, 0.002, 3.682], [-6.377, 3.239, 3.682], [-3.188, 0.002, 3.682], [-3.188, 3.239, 3.682], [-1.591, 2.613, 4.585], [-1.601, 0.66, 4.571], [-7.967, 2.586, 4.593], [-7.974, 0.628, 4.622], [-4.781, 2.606, 4.603], [-4.781, 0.649, 4.605], [-1.624, 5.208, 6.341], [-4.805, 5.215, 6.422], [-7.979, 5.165, 6.456], [-7.968, 3.211, 6.459], [-4.766, 3.258, 6.486], [-1.567, 3.252, 6.485], [-3.183, 0.693, 7.329], [-0.043, 0.592, 7.33], [-6.394, 0.65, 7.352], [-3.159, 2.66, 7.378], [-9.52, 2.517, 7.364], [-6.385, 2.604, 7.392], [-0.751, 4.893, 9.136], [-6.17, 0.086, 9.223], [-6.337, 3.297, 9.218], [-3.514, 0.28, 9.24], [-9.538, 3.036, 9.26], [-2.939, 3.526, 9.397], [-4.729, 2.549, 10.298], [-1.55, 2.243, 10.536], [-8.185, 0.698, 10.566], [-7.895, 3.322, 10.762], [-3.027, 4.744, 11.956], [-6.377, 0.809, 12.673], [-5.526, 3.428, 12.688], [-0.729, 3.395, 12.788], [-9.513, 0.782, 12.808], [-3.139, 2.054, 13.459], [-7.907, 3.475, 14.26], [-5.542, 2.126, 15.01], [-1.671, 4.74, 15.048], [-0.744, 2.152, 15.071], [-4.629, 4.732, 14.998], [-7.923, 0.797, 15.752], [-3.148, 2.222, 16.615], [-0.748, 0.88, 17.337], [-6.438, 3.473, 17.35], [-5.538, 0.874, 17.307], [-9.408, 3.479, 17.378], [-3.146, 4.745, 18.161]]}, "structure_relaxed_in_r2scan": {"lattice_angstrom": [[0.0, 5.194, 0.0], [-9.565, 0.0, 0.0], [0.097, 0.219, 35.239]], "species": ["Zr", "Zr", "Zr", "Si", "Si", "Zr", "Zr", "Ga", "Ga", "Zr", "Zr", "N", "N", "Ga", "N", "Zr", "Ga", "Ga", "N", "N", "N", "Ga", "Ga", "Ga", "N", "N", "N", "Ga", "N", "N", "Ga", "Ga", "Ga", "N", "N", "Ga", "N", "N", "Ga", "Ga", "Ga", "N", "Ga", "N", "Ga", "N", "Ga", "N", "Ga", "N", "Ga", "N", "Ga", "N", "Ga", "N", "Ga", "N", "Ga", "N", "Ga", "N", "Ga", "N", "Ga", "N", "Ga", "N", "Ga", "N", "Ga", "N", "Ga", "N", "Ga", "N", "Ga", "N", "Ga", "N", "Ga", "N", "Ga", "N", "Ga", "N", "Ga", "N", "Ga", "Ga", "Ga", "N", "N", "N", "N", "N", "N", "Ga", "Ga", "Ga", "Zr", "Ga", "N", "Ga", "N", "N", "Zr", "Zr", "Ga", "Zr", "Zr", "Zr", "Si", "Si", "Zr", "Zr", "Zr", "Si", "Zr", "Si", "Zr", "Zr", "Zr", "Si", "Zr", "Si", "Zr", "Zr"], "cartesian_positions_angstrom": [[-7.971, 0.752, -16.237], [-1.719, 1.996, -15.61], [-4.661, 1.992, -15.62], [-0.823, 4.614, -15.471], [-5.557, 4.608, -15.467], [-7.976, 3.253, -14.873], [-3.186, 4.887, -13.54], [-5.546, 3.24, -13.334], [-0.832, 3.241, -13.327], [-0.087, 0.675, -13.044], [-6.29, 0.676, -13.043], [-1.823, 0.636, -11.962], [-4.553, 0.634, -11.962], [-7.972, 2.916, -12.02], [-7.969, 0.841, -11.833], [-3.19, 2.29, -11.748], [-1.636, 5.13, -10.135], [-4.741, 5.129, -10.134], [-1.725, 3.194, -10.122], [-4.652, 3.194, -10.12], [-7.97, 3.308, -10.124], [-7.971, 5.256, -10.061], [-0.069, 2.607, -9.289], [-6.308, 2.607, -9.288], [-0.043, 0.646, -9.217], [-6.333, 0.646, -9.216], [-3.188, 0.65, -9.16], [-3.188, 2.613, -8.99], [-6.367, 3.238, -7.401], [-0.01, 3.238, -7.402], [-6.366, 5.197, -7.377], [-0.011, 5.197, -7.377], [-3.188, 5.21, -7.32], [-3.188, 3.264, -7.219], [-7.971, 0.643, -6.464], [-7.971, 2.605, -6.487], [-4.792, 0.65, -6.424], [-1.584, 0.65, -6.424], [-4.818, 2.603, -6.408], [-1.558, 2.603, -6.408], [-4.786, 0.002, -4.592], [-4.79, 3.244, -4.578], [-1.591, 0.002, -4.593], [-1.586, 3.244, -4.578], [-7.971, 0.003, -4.618], [-7.971, 3.236, -4.622], [-6.377, 2.599, -3.682], [-6.377, 0.642, -3.682], [-3.188, 2.599, -3.682], [-3.188, 0.642, -3.682], [0.0, 2.599, -3.682], [0.0, 0.642, -3.682], [-3.188, 0.002, -1.841], [-3.188, 3.239, -1.841], [0.0, 0.002, -1.841], [0.0, 3.239, -1.841], [-6.377, 0.002, -1.841], [-6.377, 3.239, -1.841], [-4.783, 2.599, -0.92], [-4.783, 0.642, -0.92], [-1.594, 2.599, -0.92], [-1.594, 0.642, -0.92], [-7.971, 2.599, -0.92], [-7.971, 0.642, -0.92], [-1.594, 0.002, 0.92], [-1.594, 3.239, 0.92], [-7.971, 0.002, 0.92], [-7.971, 3.239, 0.92], [-4.783, 0.002, 0.92], [-4.783, 3.239, 0.92], [-3.188, 2.599, 1.841], [-3.188, 0.642, 1.841], [0.0, 2.599, 1.841], [0.0, 0.642, 1.841], [-6.377, 2.599, 1.841], [-6.377, 0.642, 1.841], [0.0, 0.002, 3.682], [0.0, 3.239, 3.682], [-6.377, 0.002, 3.682], [-6.377, 3.239, 3.682], [-3.188, 0.002, 3.682], [-3.188, 3.239, 3.682], [-1.592, 2.6, 4.598], [-1.595, 0.646, 4.583], [-7.972, 2.596, 4.611], [-7.972, 0.639, 4.604], [-4.788, 2.595, 4.597], [-4.782, 0.643, 4.574], [-1.617, 5.194, 6.404], [-4.793, 5.182, 6.4], [-7.967, 5.194, 6.456], [-7.981, 3.24, 6.462], [-4.806, 3.229, 6.433], [-1.6, 3.241, 6.445], [-3.202, 0.619, 7.313], [-0.015, 0.673, 7.329], [-6.369, 0.632, 7.324], [-3.21, 2.58, 7.341], [-9.57, 2.628, 7.388], [-6.394, 2.583, 7.395], [-0.371, 5.269, 9.317], [-6.038, -0.02, 9.173], [-6.387, 3.231, 9.233], [-3.346, 0.029, 9.228], [-9.635, 3.257, 9.271], [-3.26, 3.186, 9.18], [-4.807, 2.348, 10.334], [-1.687, 2.487, 10.487], [-7.775, 0.743, 10.715], [-7.903, 3.34, 10.791], [-3.055, 4.882, 12.128], [-6.304, 0.854, 12.917], [-5.527, 3.484, 12.71], [-0.675, 3.516, 12.799], [-9.462, 0.902, 12.803], [-3.096, 2.12, 13.499], [-7.874, 3.524, 14.357], [-5.484, 2.198, 15.137], [-1.61, 4.795, 15.107], [-0.702, 2.204, 15.109], [-4.568, 4.789, 15.081], [-7.88, 0.835, 15.815], [-3.092, 2.276, 16.677], [-0.71, 0.919, 17.386], [-6.386, 3.507, 17.44], [-5.476, 0.917, 17.37], [-9.372, 3.512, 17.43], [-3.09, 4.758, 18.214]]}}], "notes_on_the_results": {"notes": ["in cells 1, 2 and 3 one or more of the contact's atoms have at least four N neighbours, as in their nitride, which the mixed layer's thickness can miss; the barrier is that of this reacted interface", "in all of its cells the two crystals have mixed, so the interface isn't abrupt: the barrier there is that of the mixed layer found, and not of the contact's own crystal and face, and the interface energy includes the heat of that reaction, as far as this thin cell and short search let it go", "the search could add or remove atoms at the chemical potentials given, as if from a reservoir, and the interface energy includes what that gained; had the two crystals been their only source, with pure elements left over, the same cells would give 1.03 J/m², or less if those elements reacted in turn"]}, "run_times": ["structure search with the learned potential PET-MAD, 4 runs (92 to 139 atoms): 370 to 691 s each on 16 vCPUs (AMD EPYC).", "r²SCAN relaxation in our DFT code, 3 runs (128 to 139 atoms): 253 to 474 s each on 16 vCPUs (AMD EPYC, Intel Xeon).", "r²SCAN single point in our DFT code (139 atoms): 760 s on 16 vCPUs (AMD EPYC).", "r²SCAN single point in our DFT code, 2 runs (128 to 132 atoms): 175 to 342 s each on 16 vCPUs (AMD EPYC, Intel Xeon)."]}